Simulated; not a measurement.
{"conductor": "Pd2Al3 (D513)", "space_group": "P-3m1 (164)", "shape": "a free-standing wire along [0001]", "atoms_in_the_bare_cut's_repeat": "Al6Pd4", "nominal_diameter_nm_at_r²SCAN's_lattice": 0.63, "series": ["The wires of Pd2Al3 (D513) along [0001]"], "about": "The ballistic conductance counts the channels that are open along the current, with the atoms at rest. It's the most that this perfect periodic structure could pass, with ideal contacts, and isn't a resistivity: a real line conducts far less once it's longer than a mean free path, and roughness can scatter its surface's states most.", "method": "Plane-wave PAW DFT in VASP, in r²SCAN, PBEsol, RPBE and PBEsol+SOC, at 450 eV, with the datasets Al and Pd, about 11 Å of vacuum and no dipole correction. The structure is r²SCAN's, and in PBEsol and RPBE it's scaled evenly to that method's own bulk volume, without being relaxed again. PBEsol+SOC adds spin–orbit coupling to PBEsol's converged potential, without further self-consistency. The self-consistent run, which gives the work function, has a Gaussian smearing of 0.06 eV, and k-points that span 60 Å or more. In its fixed potential we took the bands and their slopes at 53 k-points in r²SCAN, on a mesh that is 5 times as fine near the Fermi level. Our own script then continued each level linearly across its cell of that mesh, found the chemical potential at 300 K, and averaged the number of open channels over the electrons' energies. The bulk's values are calculated likewise, along the same direction. The nominal diameter and cross-section are those of a cylinder that holds the conductor's atoms at the bulk's mean volume for an atom. The excess energy is at 0 K, over as much of the bulk crystal as its atoms make. 1 fΩ m² is 10⁻¹⁵ Ω m², and one quantum is 77.5 µS.", "structure_found_by": "Of the round cuts of about this diameter through the crystal, we took the one that breaks the fewest bonds for its girth and keeps near the formula, by a count of bonds and not by DFT. It keeps r²SCAN's bulk lattice along its axis, in the shortest repeat. PBEsol relaxed all its atoms, both as cut and from a shaken start with no symmetry. The shaken one ended no lower, to within 5 meV, so r²SCAN then relaxed the other. Longer repeats and other packings weren't searched, so it needn't be the lowest form, and a real wire might reconstruct or break up. r²SCAN's relaxation has 0.1 eV of smearing, and k-points that span 80 Å or more. With those it also tried a start with parallel moments and one with mixed signs. No moment of 0.1 μB stayed that lowers the cell by 3 meV, so the final runs start with no spin. r²SCAN was also searched again with its final run's settings, from parallel and mixed moments, and the lowest settled state is taken if it's over 3 meV lower, in that method alone and with no further relaxation.", "tests": "Our sums gave free electrons' exact conductance within 1% in one, two and three dimensions, but they can miscount at a node or a small gap, usually upwards, unless the mesh there is very fine. Several metals' bulk conductances are within about 1% of those that a second code, our DFT code, gave by another method, and CoSi's and CuAl2's within 3%. A finer mesh moved most tested bulks' by at most about 1%. In six wires, of Cu, Ru, Mo, NiAl, CoSi and NbAs, a cutoff of 600 eV, 5 Å more vacuum or denser k-points in the self-consistent run moved r²SCAN's conductance by at most 1.3%, its excess energy by 0.2% and its work function by 0.09 eV (2%). Two other settings matter more. ", "lab_check": "The conductance hasn't been checked against measurements. The work functions missed our check, on 24 clean faces of ten elements, in films of 1.5 nm or more, against Derry, Kern and Worth's recommended values (as arXiv:1902.07811 quotes them). On average r²SCAN's were 0.28 eV (5.9%) off, PBEsol's 0.20 eV (4.2%) and RPBE's 0.41 eV (8.7%), mostly too low, where our mark was 5%. Their changes between faces were 38 to 43% off, against a mark of 35%, though about 89% had the right sign.", "doubts": ["Some of these results are doubtful; see the notes after them."], "results": {"r²SCAN": {"ballistic_conductance_along": {"[0001]": {"in_quanta_of_2e2_over_h": 0.0174, "per_area_of_the_cross_section_per_fOhm_m2": 0.0044, "the_bulk's_per_fOhm_m2": 0.435, "over_the_bulk's": 0.01, "quanta_with_the_chemical_potential_shifted_by_eV": {"-0.2": 3.57, "-0.1": 0.522, "+0.1": 0.182, "+0.2": 0.916}, "conductivity_over_the_bulk's_if_all_states_had_one_lifetime": 0.0036}}, "gap_eV": 0.28, "density_of_states_at_the_chemical_potential_per_eV_and_atom_of_the_conductor": 0.0086, "the_bulk's_density_of_states": 0.22, "work_function_eV": 4.41, "excess_energy_eV_per_atom": 1.072, "excess_energy_per_nominal_surface_J_m2": 1.69}, "PBEsol": {"lengths_scaled_by": 0.9976, "ballistic_conductance_along": {"[0001]": {"in_quanta_of_2e2_over_h": 0.0273, "per_area_of_the_cross_section_per_fOhm_m2": 0.0069, "the_bulk's_per_fOhm_m2": 0.46, "over_the_bulk's": 0.015, "quanta_with_the_chemical_potential_shifted_by_eV": {"-0.2": 4.07, "-0.1": 0.785, "+0.1": 0.219, "+0.2": 0.934}, "conductivity_over_the_bulk's_if_all_states_had_one_lifetime": 0.0061}}, "gap_eV": 0.26, "density_of_states_at_the_chemical_potential_per_eV_and_atom_of_the_conductor": 0.0129, "the_bulk's_density_of_states": 0.239, "work_function_eV": 4.4, "excess_energy_eV_per_atom": 1.103, "excess_energy_per_nominal_surface_J_m2": 1.75}, "RPBE": {"lengths_scaled_by": 1.014, "ballistic_conductance_along": {"[0001]": {"in_quanta_of_2e2_over_h": 0.0162, "per_area_of_the_cross_section_per_fOhm_m2": 0.004, "the_bulk's_per_fOhm_m2": 0.456, "over_the_bulk's": 0.0087, "quanta_with_the_chemical_potential_shifted_by_eV": {"-0.2": 3.22, "-0.1": 0.5, "+0.1": 0.131, "+0.2": 0.883}, "conductivity_over_the_bulk's_if_all_states_had_one_lifetime": 0.0039}}, "gap_eV": 0.28, "density_of_states_at_the_chemical_potential_per_eV_and_atom_of_the_conductor": 0.007, "the_bulk's_density_of_states": 0.251, "work_function_eV": 4.26, "excess_energy_eV_per_atom": 0.855, "excess_energy_per_nominal_surface_J_m2": 1.31}, "PBEsol+SOC": {"lengths_scaled_by": 0.9976, "ballistic_conductance_along": {"[0001]": {"in_quanta_of_2e2_over_h": 0.03, "per_area_of_the_cross_section_per_fOhm_m2": 0.0076, "the_bulk's_per_fOhm_m2": 0.449, "over_the_bulk's": 0.0169, "quanta_with_the_chemical_potential_shifted_by_eV": {"-0.2": 3.67, "-0.1": 0.797, "+0.1": 0.241, "+0.2": 0.943}, "conductivity_over_the_bulk's_if_all_states_had_one_lifetime": 0.0067}}, "gap_eV": 0.24, "density_of_states_at_the_chemical_potential_per_eV_and_atom_of_the_conductor": 0.0144, "the_bulk's_density_of_states": 0.239}}, "agreement_on_the_conductance_per_area": {"[0001]": {"range_across_methods_as_percent_of_their_mean": 63, "it_is": "below the bulk's in every method"}}, "inside_the_wire": {"about": "In r²SCAN.", "a_bond_joins_atoms_of_the_ideal_cut_within_A": 3.08, "percent_of_the_bulk's_bonds_lost": 43, "mean_change_in_a_bond's_length_percent": -2.0, "widest_distance_across_between_nuclei_A": 4.7, "percent_of_atoms_that_lost_a_bond": 100}, "structure_in_r²SCAN": {"repeat_A": [[5.1589, 0.0, 0.0]], "currents'_directions": {"[0001]": [1.0, 0.0, 0.0]}, "atoms_A": [["Al", 1.671, 4.421, 7.2], ["Pd", 4.223, 4.594, 7.3], ["Al", 3.357, 2.43, 6.051], ["Pd", 0.844, 2.233, 5.937], ["Al", 0.173, 4.186, 4.756], ["Al", 0.173, 2.187, 8.219], ["Al", 3.278, 6.063, 5.612], ["Pd", 0.804, 6.224, 5.726], ["Al", 3.278, 3.866, 9.416], ["Pd", 0.804, 4.045, 9.499]]}, "notes_on_the_results": {"doubts": ["In r²SCAN, PBEsol, RPBE and PBEsol+SOC it has a gap, so only thermal carriers conduct, and their number is very unsure, as these functionals usually underestimate gaps. The work function is then counted from within that gap."]}, "run_times": ["r²SCAN relaxation of a bulk crystal, in VASP, 2 runs (5 atoms): 88 to 93 s each on 16 vCPUs (AMD EPYC, Intel Xeon).", "r²SCAN bands of a bulk crystal, in VASP (5 atoms): 320 s on 32 vCPUs (AMD EPYC).", "PBEsol relaxation of a bulk crystal, in VASP, 2 runs (5 atoms): 19 to 89 s each on 16 vCPUs (AMD EPYC).", "PBEsol bands of a bulk crystal, in VASP (5 atoms): 315 s on 32 vCPUs (Intel Xeon).", "RPBE relaxation of a bulk crystal, in VASP, 2 runs (5 atoms): 21 to 83 s each on 16 vCPUs (AMD EPYC).", "RPBE bands of a bulk crystal, in VASP (5 atoms): 164 s on 32 vCPUs (AMD EPYC).", "PBEsol bands with spin–orbit coupling of a bulk crystal, in VASP (5 atoms): 662 s on 32 vCPUs (AMD EPYC).", "PBEsol relaxation of a wire, in VASP, 2 runs (10 atoms): 130 to 169 s each on 16 vCPUs (AMD EPYC).", "r²SCAN relaxation of a wire, in VASP (10 atoms): 162 s on 16 vCPUs (Intel Xeon).", "r²SCAN single point of a wire, in VASP, 4 runs (10 atoms): 206 to 593 s each on 16 vCPUs (AMD EPYC, Intel Xeon).", "r²SCAN bands of a wire, in VASP (10 atoms): 475 s on 16 vCPUs (AMD EPYC).", "r²SCAN single point of a bulk crystal, in VASP (5 atoms): 92 s on 16 vCPUs (AMD EPYC).", "PBEsol bands of a wire, in VASP (10 atoms): 320 s on 16 vCPUs (Intel Xeon).", "PBEsol single point of a bulk crystal, in VASP (5 atoms): 52 s on 16 vCPUs (AMD EPYC).", "RPBE bands of a wire, in VASP (10 atoms): 178 s on 32 vCPUs (AMD EPYC).", "RPBE single point of a bulk crystal, in VASP (5 atoms): 43 s on 16 vCPUs (AMD EPYC).", "PBEsol bands with spin–orbit coupling of a wire, in VASP (10 atoms): 1,120 s on 16 vCPUs (AMD EPYC)."]}